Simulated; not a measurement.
{"material": "Pnma Ru₄Si₃(001) on P6₃/mmc Hf(10-10)", "family": "joints between two conductors", "design": {"substrate": "Hf", "film": "Ru4Si3", "fit": 1}, "method": "One abrupt interface between two stoichiometric slabs in vacuum, at 0 K, with the film strained to the substrate. Indices are on the axes of each space group's standard setting. Each crystal was relaxed beforehand in r²SCAN+rVV10 in VASP. The learned potential PET-MAD ranked its faces and endings, and with D3 chose the arrangement, and but for magnetic metals and some other magnets set the film's thinning and inner displacements and each slab's far face, which DFT holds as they are. r²SCAN+rVV10 in our DFT code (PAW, 480 eV, dipole correction) relaxed up to 6 Å on each side of the interface, and the same atoms of each slab alone, for up to three pairs of endings. The values are those of the pair with the highest work of separation less the cost of its two cuts, which is the potential's less what the bare slabs gain in DFT.", "check_against_measurements": {"summary": "The works were compared with published values for 30 pairs. The 6 pairs of solid elements, whose values rest on estimated surface energies, were 0.27 J/m² off (root mean square), but the 24 of a metal on a carbide, nitride or boride, mostly measured as liquid drops and then raised by 28% (the median by which the solid metals' calculated surface energies exceed their liquids' measured surface tensions), were 1.3 J/m² too high on average, and their differences hardly beat predicting none (1.15 against 1.26 J/m²). The work functions of 41 faces, nearly all of elements, were 0.31 eV off, and 0.11 eV too low on average. Works between other compounds, and the distance, are unchecked. About a fifth of the library was added after this comparison: most of its magnets, ordered alloys and semimetals, every crystal of over 24 atoms, and those with Pr, Nd or a noble gas.", "properties": {"work of separation": {"bar": "missed, with an error in a change of 1.18 J/m², against a bar of 0.45 and 1.44 for predicting no change", "least_change_taken_as_resolved": "1.45 J/m²"}, "contact potential": {"bar": "missed, with an error in a change of 0.41 eV, against a bar of 0.30 and 0.82 for predicting no change", "least_change_taken_as_resolved": "0.45 eV"}}}, "warnings": ["Only those faces of Ru₄Si₃ that have small cells were tried, so it may have one of lower energy.", "Nothing tests how far the two crystals would react in time, or whether this interface could be grown. Other faces, endings or oxygen contents can give very different values."], "caution": "Some of these results are doubtful; see the notes after them.", "substrate": {"formula": "Hf", "space_group": "P6_3/mmc", "lattice_lengths_A": [3.183, 3.183, 5.022], "face": "(10-10)", "cells_in_the_ending": 1, "outer_planes_before_relaxing": "Hf, Hf at 0.9 Å, Hf at 2.8 Å", "bare_work_function_eV": 3.96}, "film": {"formula": "Ru4Si3", "space_group": "Pnma", "lattice_lengths_A": [5.172, 4.007, 17.111], "face": "(001)", "cells_in_the_ending": 1, "outer_planes_before_relaxing": "RuSi, Ru at 1.0 Å, Si at 1.5 Å, Ru at 2.3 Å", "on_the_relaxed_bare_face": "each element's outermost atom lies at a depth of 0.0 Å for Si and 0.1 Å for Ru", "note": "The lattice lengths are the unstrained crystal's, and the bare levels the strained film's.", "bare_work_function_eV": 4.64}, "fit": "4 cells of Ru₄Si₃(001) on 5 of Hf(10-10), with [100] along [0001], in 79.9 Å² and 162 atoms; the film is strained by −0.7% and −2.9% in the plane and +2.0% along its normal", "values": {"work_of_separation_J_per_m2": 4.41, "shortest_distance_across_A": 2.63, "contact_potential_eV": 0.69}, "standard_errors": {}, "definitions": {"work_of_separation_J_per_m2": "The energy to part the interface into two relaxed slabs, with the film still strained.", "shortest_distance_across_A": "The shortest distance between an atom of the substrate and one of the film.", "contact_potential_eV": "The film's work function less the substrate's, on the bare faces that join."}, "search": ["the learned potential PET-MAD, with D3's dispersion, relaxed 30 placings of 3 pairs of endings, and has a work of separation of 4.75 J/m² for this one", "Hf ends, before relaxing and in one cell of its face, in Hf, Hf at 0.9 Å, Hf at 2.8 Å", "Ru₄Si₃ ends, before relaxing and in one cell of its face, in RuSi, Ru at 1.0 Å, Si at 1.5 Å, Ru at 2.3 Å"], "other_endings": ["in the same DFT with Ru₄Si₃ ending in RuSi, RuSi at 1.1 Å, RuSi at 2.4 Å, which ranks 0.17 J/m² behind: contact potential +0.67 eV and work of separation 4.25 J/m², with a bare work function of 4.63 eV for Ru₄Si₃ and Si–Hf nearest across (its joined cell's furthest atom, of Hf, moved 1.09 Å)", "in the same DFT with Ru₄Si₃ ending in RuSi, RuSi at 1.3 Å, RuSi at 2.4 Å, which ranks 0.33 J/m² behind: contact potential +0.65 eV and work of separation 4.18 J/m², with a bare work function of 4.61 eV for Ru₄Si₃ and Si–Hf nearest across (its joined cell's furthest atom, of Hf, moved 1.15 Å)"], "bonding": "shortest distance across 2.63 Å (Si–Hf, the film's atom first); contacts within 1.17 times their covalent radii and 0.7 Å of both atoms' shortest: Si–Hf 18.8 per nm² at 2.63–2.95 Å, Ru–Hf 25.0 per nm² at 2.64–3.26 Å", "structure": {"cell_A": [[0.0, 5.022, 0.0], [-15.914, 0.0, 0.0], [0.0, 0.0, 43.2]], "symbols": "Hf Hf Hf Hf Hf Hf Hf Hf Hf Hf Hf Hf Hf Hf Hf Hf Hf Hf Hf Hf Hf Hf Hf Hf Hf Hf Hf Hf Hf Hf Hf Hf Hf Hf Hf Hf Hf Hf Hf Hf Hf Hf Hf Hf Hf Hf Hf Hf Hf Hf Si Ru Ru Si Si Ru Ru Si Ru Ru Si Ru Ru Si Si Ru Ru Si Si Ru Ru Si Ru Ru Si Ru Ru Si Si Ru Ru Si Si Ru Ru Si Ru Ru Si Ru Ru Si Si Ru Ru Si Si Ru Ru Si Ru Ru Si Ru Ru Si Si Ru Ru Si Si Ru Ru Si Ru Ru Si Ru Ru Si Si Ru Ru Si Si Ru Ru Si Ru Ru Si Ru Ru Si Si Ru Ru Si Si Ru Ru Si Ru Ru Si Ru Ru Si Si Ru Ru Si Si Ru Ru Si Ru Ru Si Ru Ru Si", "substrate_atoms": 50, "positions_from_the_learned_potential_A": [[-9.57, 3.77, 6.87], [-11.15, 1.26, 7.76], [-11.15, 3.77, 9.54], [-12.74, 1.26, 10.49], [-9.55, 3.77, 12.31], [-11.14, 1.26, 13.23], [-11.13, 3.61, 15.18], [-12.83, 1.28, 15.85], [-9.54, 4.25, 19.06], [-11.0, 1.78, 18.03], [-6.38, 3.77, 6.87], [-7.97, 1.26, 7.76], [-7.97, 3.77, 9.54], [-9.56, 1.26, 10.49], [-6.37, 3.77, 12.31], [-7.96, 1.26, 13.23], [-7.96, 3.61, 15.18], [-9.54, 0.89, 15.8], [-6.45, 4.16, 17.88], [-8.08, 1.78, 18.03], [-3.2, 3.77, 6.87], [-4.79, 1.26, 7.76], [-4.78, 3.77, 9.54], [-6.37, 1.26, 10.49], [-3.18, 3.77, 12.31], [-4.77, 1.26, 13.23], [-4.75, 3.81, 15.09], [-6.26, 1.27, 15.85], [-3.25, 4.08, 17.91], [-5.03, 1.64, 18.72], [-0.02, 3.77, 6.87], [-1.61, 1.26, 7.76], [-1.6, 3.77, 9.54], [-3.19, 1.26, 10.49], [-0.0, 3.77, 12.31], [-1.59, 1.26, 13.23], [-1.59, 3.85, 15.13], [-3.17, 1.38, 15.98], [-15.83, 4.08, 17.91], [-1.58, 1.64, 18.8], [-12.75, 3.77, 6.87], [-14.34, 1.26, 7.76], [-14.33, 3.77, 9.54], [-0.01, 1.26, 10.49], [-12.73, 3.77, 12.31], [-14.32, 1.26, 13.23], [-14.34, 3.82, 15.09], [-0.01, 1.38, 15.98], [-12.63, 4.16, 17.89], [-14.05, 1.64, 18.72], [-1.58, 2.21, 36.33], [-1.59, 4.64, 36.3], [-3.57, 1.38, 35.24], [-3.57, 3.8, 35.29], [-1.58, 0.46, 34.05], [-1.59, 2.97, 33.94], [-3.57, 4.73, 32.98], [-3.57, 2.32, 32.63], [-1.58, 1.25, 31.74], [-1.58, 3.75, 31.28], [-3.57, 4.86, 30.48], [-3.57, 2.21, 30.02], [-1.58, 0.42, 29.02], [-1.58, 2.96, 28.95], [-3.57, 1.25, 27.76], [-3.57, 3.85, 27.66], [-1.58, 2.11, 26.65], [-1.58, 4.71, 26.55], [-3.6, 3.03, 25.4], [-3.59, 0.5, 25.35], [-1.58, 3.75, 24.34], [-1.58, 1.14, 24.0], [-3.6, 2.23, 23.17], [-3.56, 4.73, 22.68], [-1.58, 3.73, 21.8], [-1.58, 1.37, 21.54], [-3.52, 2.98, 20.43], [-3.42, 0.37, 20.41], [-5.56, 2.21, 36.33], [-5.56, 4.64, 36.3], [-7.55, 1.38, 35.24], [-7.55, 3.8, 35.29], [-5.56, 0.46, 34.05], [-5.56, 2.97, 33.94], [-7.55, 4.73, 32.98], [-7.55, 2.32, 32.63], [-5.56, 1.25, 31.74], [-5.56, 3.75, 31.28], [-7.55, 4.86, 30.48], [-7.55, 2.21, 30.02], [-5.56, 0.42, 29.02], [-5.56, 2.96, 28.95], [-7.55, 1.25, 27.76], [-7.55, 3.85, 27.66], [-5.56, 2.11, 26.65], [-5.56, 4.71, 26.55], [-7.58, 2.98, 25.36], [-7.57, 0.52, 25.3], [-5.62, 3.76, 24.3], [-5.6, 1.13, 23.92], [-7.59, 2.23, 22.99], [-7.59, 4.74, 22.5], [-5.51, 3.63, 21.82], [-5.46, 1.25, 21.43], [-7.34, 3.01, 20.28], [-7.32, 0.47, 20.24], [-9.54, 2.21, 36.33], [-9.54, 4.64, 36.3], [-11.53, 1.38, 35.24], [-11.53, 3.8, 35.29], [-9.54, 0.46, 34.05], [-9.54, 2.97, 33.94], [-11.53, 4.73, 32.98], [-11.53, 2.32, 32.63], [-9.54, 1.25, 31.74], [-9.54, 3.75, 31.28], [-11.53, 4.86, 30.48], [-11.53, 2.21, 30.02], [-9.54, 0.42, 29.02], [-9.54, 2.96, 28.95], [-11.53, 1.25, 27.76], [-11.53, 3.85, 27.66], [-9.54, 2.11, 26.65], [-9.54, 4.71, 26.55], [-11.5, 2.98, 25.36], [-11.51, 0.52, 25.3], [-9.54, 3.76, 24.27], [-9.54, 1.05, 23.65], [-11.5, 2.22, 23.0], [-11.49, 4.74, 22.5], [-9.54, 3.48, 21.82], [-9.54, 1.25, 20.9], [-11.74, 3.01, 20.29], [-11.76, 0.47, 20.24], [-13.52, 2.21, 36.33], [-13.52, 4.64, 36.3], [-15.51, 1.38, 35.24], [-15.51, 3.8, 35.29], [-13.52, 0.46, 34.05], [-13.52, 2.97, 33.94], [-15.51, 4.73, 32.98], [-15.51, 2.32, 32.63], [-13.52, 1.25, 31.74], [-13.52, 3.75, 31.28], [-15.51, 4.86, 30.48], [-15.51, 2.21, 30.02], [-13.52, 0.42, 29.02], [-13.52, 2.96, 28.95], [-15.51, 1.25, 27.76], [-15.51, 3.85, 27.66], [-13.52, 2.11, 26.65], [-13.52, 4.71, 26.55], [-15.48, 3.03, 25.4], [-15.49, 0.5, 25.35], [-13.46, 3.76, 24.3], [-13.48, 1.13, 23.93], [-15.48, 2.23, 23.17], [-15.53, 4.73, 22.68], [-13.57, 3.63, 21.82], [-13.62, 1.25, 21.43], [-15.57, 2.98, 20.43], [-15.66, 0.37, 20.41]], "relaxed_positions_A": [[-9.57, 3.77, 6.87], [-11.15, 1.26, 7.76], [-11.15, 3.77, 9.54], [-12.74, 1.26, 10.49], [-9.55, 3.77, 12.31], [-11.14, 1.26, 13.23], [-11.16, 3.65, 15.19], [-12.82, 1.32, 15.87], [-9.54, 4.28, 19.06], [-11.01, 1.79, 18.06], [-6.38, 3.77, 6.87], [-7.97, 1.26, 7.76], [-7.97, 3.77, 9.54], [-9.56, 1.26, 10.49], [-6.37, 3.77, 12.31], [-7.96, 1.26, 13.23], [-7.93, 3.64, 15.19], [-9.55, 0.87, 15.83], [-6.44, 4.14, 17.9], [-8.08, 1.79, 18.06], [-3.2, 3.77, 6.87], [-4.79, 1.26, 7.76], [-4.78, 3.77, 9.54], [-6.37, 1.26, 10.49], [-3.18, 3.77, 12.31], [-4.77, 1.26, 13.23], [-4.74, 3.84, 15.08], [-6.27, 1.31, 15.87], [-3.24, 4.0, 17.89], [-5.05, 1.61, 18.77], [-0.02, 3.77, 6.87], [-1.61, 1.26, 7.76], [-1.6, 3.77, 9.54], [-3.19, 1.26, 10.49], [0.0, 3.77, 12.31], [-1.59, 1.26, 13.23], [-1.59, 3.85, 15.11], [-3.18, 1.36, 15.98], [-15.85, 4.01, 17.89], [-1.59, 1.55, 18.81], [-12.75, 3.77, 6.87], [-14.34, 1.26, 7.76], [-14.33, 3.77, 9.54], [-0.01, 1.26, 10.49], [-12.73, 3.77, 12.31], [-14.32, 1.26, 13.23], [-14.35, 3.84, 15.08], [-0.0, 1.36, 15.98], [-12.65, 4.14, 17.9], [-14.04, 1.61, 18.78], [-1.58, 2.23, 36.41], [-1.59, 4.66, 36.39], [-3.58, 1.39, 35.33], [-3.58, 3.82, 35.38], [-1.59, 0.48, 34.14], [-1.59, 2.99, 34.02], [-3.58, 4.74, 33.06], [-3.57, 2.34, 32.71], [-1.59, 1.26, 31.83], [-1.59, 3.77, 31.37], [-3.58, 4.88, 30.57], [-3.58, 2.23, 30.1], [-1.59, 0.44, 29.1], [-1.59, 2.98, 29.04], [-3.58, 1.27, 27.85], [-3.58, 3.87, 27.75], [-1.59, 2.13, 26.73], [-1.59, 4.72, 26.64], [-3.61, 3.03, 25.46], [-3.6, 0.52, 25.41], [-1.59, 3.76, 24.43], [-1.59, 1.12, 24.03], [-3.57, 2.22, 23.21], [-3.57, 4.72, 22.69], [-1.59, 3.68, 21.93], [-1.59, 1.34, 21.55], [-3.51, 2.93, 20.46], [-3.44, 0.34, 20.42], [-5.56, 2.23, 36.41], [-5.57, 4.66, 36.39], [-7.55, 1.39, 35.33], [-7.56, 3.82, 35.38], [-5.56, 0.48, 34.14], [-5.57, 2.99, 34.02], [-7.55, 4.74, 33.06], [-7.55, 2.34, 32.71], [-5.56, 1.26, 31.83], [-5.56, 3.77, 31.37], [-7.55, 4.88, 30.57], [-7.55, 2.23, 30.1], [-5.56, 0.44, 29.1], [-5.56, 2.98, 29.04], [-7.55, 1.27, 27.85], [-7.55, 3.87, 27.75], [-5.56, 2.13, 26.73], [-5.56, 4.72, 26.64], [-7.59, 2.99, 25.42], [-7.56, 0.54, 25.37], [-5.62, 3.77, 24.37], [-5.6, 1.13, 23.96], [-7.6, 2.22, 23.06], [-7.6, 4.74, 22.52], [-5.54, 3.62, 21.88], [-5.47, 1.27, 21.47], [-7.36, 2.97, 20.34], [-7.32, 0.44, 20.25], [-9.54, 2.23, 36.41], [-9.54, 4.66, 36.39], [-11.53, 1.39, 35.33], [-11.53, 3.82, 35.38], [-9.54, 0.48, 34.14], [-9.54, 2.99, 34.02], [-11.53, 4.74, 33.06], [-11.53, 2.34, 32.71], [-9.54, 1.26, 31.83], [-9.54, 3.77, 31.37], [-11.53, 4.88, 30.57], [-11.53, 2.23, 30.1], [-9.54, 0.44, 29.1], [-9.54, 2.98, 29.04], [-11.53, 1.27, 27.85], [-11.53, 3.87, 27.75], [-9.54, 2.13, 26.73], [-9.54, 4.72, 26.64], [-11.5, 2.99, 25.42], [-11.52, 0.54, 25.37], [-9.54, 3.78, 24.34], [-9.54, 1.03, 23.68], [-11.49, 2.22, 23.06], [-11.49, 4.74, 22.52], [-9.54, 3.48, 21.84], [-9.54, 1.23, 20.91], [-11.73, 2.97, 20.34], [-11.77, 0.44, 20.25], [-13.52, 2.23, 36.41], [-13.52, 4.66, 36.39], [-15.51, 1.39, 35.33], [-15.51, 3.82, 35.38], [-13.52, 0.48, 34.14], [-13.52, 2.99, 34.02], [-15.51, 4.74, 33.06], [-15.51, 2.34, 32.71], [-13.52, 1.26, 31.83], [-13.52, 3.77, 31.37], [-15.51, 4.88, 30.57], [-15.51, 2.23, 30.1], [-13.52, 0.44, 29.1], [-13.52, 2.98, 29.04], [-15.51, 1.27, 27.85], [-15.51, 3.87, 27.75], [-13.52, 2.13, 26.73], [-13.52, 4.72, 26.64], [-15.47, 3.03, 25.46], [-15.49, 0.52, 25.41], [-13.47, 3.77, 24.36], [-13.49, 1.13, 23.96], [-15.51, 2.22, 23.21], [-15.52, 4.72, 22.69], [-13.55, 3.63, 21.88], [-13.62, 1.27, 21.47], [-15.58, 2.93, 20.46], [-15.65, 0.34, 20.42]], "largest_force_eV_per_A": 0.052}, "notes_on_the_results": {"warnings": ["The joined cell has rearranged, moving an atom of Hf in Hf by 1.3 Å, and another search could end elsewhere."]}, "run_times": ["structure search with the learned potential PET-MAD and D3 (162 atoms): 304 s on 16 vCPUs (AMD EPYC).", "r²SCAN+rVV10 relaxation of a slab in our DFT code, 7 runs (50 to 162 atoms): 177 to 1,232 s each on 16 vCPUs (Intel Xeon).", "r²SCAN+rVV10 single point of a slab in our DFT code, 7 runs (50 to 162 atoms): 71 to 490 s each on 16 vCPUs (Intel Xeon)."]}